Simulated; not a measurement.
{"formula": "HfC", "space_group": "Fm-3m", "property": "orbital make-up of the electronic states", "method": {"name": "r²SCAN, with Löwdin's projections of the states", "program": "our DFT code", "known_error": "In our tests on 61 crystals, our DFT code and VASP agreed within 0.05 eV on a centre and 1 point on a share nine times in ten, but another choice of orbitals often changes a share by 10 to 60% of itself, and typically moves a centre by 0.1 eV, or by 0.3 for an early metal's d and 0.7 for a metal's p."}, "notes": ["Our DFT code projects the states on free atoms' orbitals, made orthogonal by Löwdin's method, and our own script averages over energy, so counts and shares are approximate.", "A shell's centre is the mean energy of the middle 80% of its filled states, over all its element's atoms, and its marks are the means around their 10% and 90% points. Its count includes its share of the bonds, so a formally empty shell has one too.", "Energies are from the Fermi level, and states are counted down to −17 eV. A shell may have gaps between its marks, so its centre is a mean and needn't be a level. Weight in a distant band can pull a mark far out, and the centre too.", "Densities of states are of both spins, and are converged to about 5%, except beside narrow peaks and in dips. Those at the Fermi level are averaged over about 0.1 eV, so beside a steep edge they take in its tail.", "The rest of the states lies in shells that aren't named, such as most elements' outer s, or in no orbital, as between the atoms. Most metals' empty p shells aren't projected on, so their neighbours' counts and shares take in part of that weight.", "These states are calculated without spin–orbit coupling, which would split Hf 5d."], "structure": {"cell": {"a": 4.641}, "sites": [["Hf", "4a", 0, 0, 0], ["C", "4b", 0.5, 0.5, 0.5]], "relaxed_in": "r²SCAN", "starting_structure": "a calculated one from the Materials Project"}, "values": {"filled_shells": {"Hf 5d": {"electrons_per_atom": 2.8, "centre_eV": null, "lower_mark_eV": null, "upper_mark_eV": -1.5}, "C 2p": {"electrons_per_atom": 3.4, "centre_eV": -2.85, "lower_mark_eV": -4.8, "upper_mark_eV": -1.2}}, "states_at_the_fermi_level_per_eV_per_atom": 0.12, "mean_states_per_eV_per_atom_in_ranges_from_the_fermi_level": {"−1.5 to 0 eV": 0.23, "−0.3 to 0 eV": 0.11, "0 to 0.3 eV": 0.12, "0 to 1.5 eV": 0.15}, "shares_at_the_fermi_level_percent": {"C 2p": 64, "Hf 5d": 33, "the rest": 4}, "states_at_the_fermi_level_per_eV_per_atom_of_its_element": {"Hf 5d": 0.075, "C 2p": 0.15}}, "ground_state": {"method": "r²SCAN", "program": "our DFT code", "energy_above_hull_meV_per_atom": 0, "magnetic_order": "none"}, "notes_on_the_results": {"notes": ["Part of Hf 5d lies far down, among the s bands, which pull its lower mark down to −10.4 eV, and can pull its centre too, which comes out at −3.76 eV, so neither is given as a value.", "Within 1.5 eV of the Fermi level the density of states, per eV and atom and averaged over about 0.1 eV, is highest (0.42) at the lower end of that range. Within 1.5 eV of the Fermi level it is lowest (0.11) at −0.20 eV."]}, "run_times": {"this_property": ["Our DFT code, r²SCAN single point with density of states (2 atoms, 13×13×13 k-mesh, 24×24×24 k-mesh for the density of states): 3 s on 4 vCPUs (AMD EPYC)."]}}